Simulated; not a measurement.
{"layers_of": "N", "formula": "N", "series": "Only the coverage changes.", "face": "TaSi₂(10-12)", "about": "Part of a network of reactions for the thermal atomic layer deposition of TaSi2 on itself. The slab was cut from the crystal at rev-vdW-DF2's lattice (a = 4.800, c = 6.586 Å), and is 7.6 Å thick, with its lowest 52% of atoms held and Si outermost. In rev-vdW-DF2 it had the lowest surface energy of 24 endings of 6 low-index faces that aren't polar, each in its smallest cell, at chemical potentials midway between those of the film's equilibria with its two neighbouring solids. In rev-vdW-DF2's tests of this slab with Cl, CO and an adatom, a finer k-mesh than the energies' moved an energy of adsorption by up to 0.009 eV (0.6%), a wider cell (where the site was the same) by 0.01 eV (0.7%), and more held layers by 0.06 eV (3.8%), where the percentages are of those energies' mean size.", "method": "Plane-wave PAW DFT in our DFT code. rev-vdW-DF2 made the structures and vibrations, from starts that learned potentials proposed, and r²SCAN+rVV10, optB88-vdW and RPBE are single points on those structures. optB88-vdW is close kin to rev-vdW-DF2, so their agreement shows little. RPBE has no dispersion, so it binds large fragments too weakly, to the slab and to each other. A star marks what is adsorbed. Energies are electronic, with no zero-point energy unless they say so. PET-MAD ran with D3 dispersion. The slab is Ta27Si60, with its lowest 45 atoms held, in a cell of 1.53 nm² by 22.5 Å, with a dipole correction. Its k-mesh is 2×2 shifted for structures and 3×3 shifted for energies, which are extrapolated from a Gaussian smearing of 0.2 eV. Each energy had a search for lower electronic states. rev-vdW-DF2's also tested for a magnet, and the other methods have spin only where it found one. Each layer is the lowest that was found with every copy whole and touching the slab, and with no atom of the slab over about 1.8 Å from its site. It has to repeat with the cell, so an order that doesn't fit is missed. Copies may not come within bonding distance, of about 1.25 single bonds, except by metal, Si or B atoms, or as bare P. Nothing here tests a layer against breaking up, or against a compound of the film.", "known_errors": ["Against 9 binding energies of H, O and small molecules on Ru, Rh and Ir, derived from measurements, the mean absolute error was 0.33 eV (29% of the mean size) in rev-vdW-DF2, 0.49 (43%) in r²SCAN+rVV10, 0.33 (29%) in optB88-vdW and 0.29 (25%) in RPBE. In rev-vdW-DF2, all of them were too strong. RPBE's error is mostly that of NH₃ and two alkanes, which it binds too weakly or not at all. In rev-vdW-DF2, 7 differences between them of over 0.2 eV (0.61 on average) were 25% off, and 100% had the right sign. So rev-vdW-DF2 missed our pass mark (0.2 eV and 25%, with differences under 50% off and 85% right in sign). Trends between faces are barely tested. No measured case had a halogen, a precursor or a large ligand, or was on Mo or a compound.", "Against the 7 densest layers seen in vacuum on Ru and Rh, the mean absolute error was 0.10 of a layer (17% of the mean size) in rev-vdW-DF2, 0.14 (23%) in r²SCAN+rVV10, 0.10 (17%) in optB88-vdW and 0.08 (14%) in RPBE. Ours end where one more molecule binds by under 30 kT, partly at assumed temperatures, and Cl's and Br's were 56% and 31% too dense in rev-vdW-DF2, though slow sticking may limit the measured ones. Against 2 measured falls of binding with coverage on Ru, the mean absolute error was 0.18 eV (41% of the mean size) in rev-vdW-DF2, 0.15 (34%) in r²SCAN+rVV10, 0.18 (40%) in optB88-vdW and 0.07 (16%) in RPBE. So rev-vdW-DF2 met our pass mark (20% in the layers, and 0.2 eV and 50% in the falls). No measured case was of a large ligand, or on Mo or a compound.", "For 42 random fragments and faces, a search twice as long from another seed differed by 0.010 eV a copy on average over 216 counts (4% of their mean change with coverage), and 0.24 at worst, where no atom of the slab had moved by over 0.8 Å. Where one had, it was 0.037 eV a copy on average over 69 counts (11% of their mean change with coverage), and 0.23 at worst.", "In 54 random cases with no spin in the narrower cells, VASP's r²SCAN+rVV10 gave the changes in a copy's mean energy with coverage within 0.011 eV of this program's on average (2.4% of their mean size), and 0.05 eV at worst."], "search": "At each count the learned potential PET-MAD began 64 to 128 relaxations, of ordered and random arrangements and of changes to the lowest. Another learned potential also ranked the lowest, with short anneals. DFT relaxed up to 4 of each count, and a lower one may exist.", "reaction": "½ N2(g) → N*", "how_to_read": "A further copy's energy is the mean for those added since the row before. Structures have z from the clean slab's highest atom. Only the last listed copy vibrates, with everything else still, and it needn't be a typical one.", "clean_face_in_rev-vdW-DF2": {"sides_Å": [[14.3, 0.0], [-4.64, 10.68]], "repeats_of_its_smallest_cell": 3, "work_function_eV": 4.94, "highest_atoms_Å": "Si 5.92 6.02 -2.36; Si 2.70 2.46 -2.36; Si 9.14 9.58 -2.36; Si 8.87 4.92 -1.91; Si 5.65 1.36 -1.91; Si -2.21 8.48 -1.91; Si 10.40 1.93 -1.41; Si 2.54 9.04 -1.41; Si -0.68 5.49 -1.41; Ta 6.73 8.53 -1.60; Ta 3.51 4.97 -1.60; Ta 0.29 1.41 -1.60; Ta 6.55 3.79 -1.23; Ta 3.32 0.23 -1.23; Ta 9.77 7.35 -1.23; Ta 7.91 0.91 -0.78; Ta 0.05 8.03 -0.78; Ta 11.13 4.47 -0.78; Si 12.21 0.26 -0.68; Si 4.35 7.38 -0.68; Si 1.12 3.83 -0.68; Si 7.38 6.23 -0.38; Si 4.16 2.67 -0.38; Si -3.71 9.79 -0.38; Si 4.90 9.77 -0.04; Si 1.68 6.21 -0.05; Si 12.76 2.65 -0.04; Si 8.87 3.31 0.00; Si 1.00 10.43 0.00; Si -2.22 6.87 0.00"}, "layers": [{"copies": 1, "per_nm²": 0.7, "each_further_copy_eV": {"rev-vdW-DF2": -1.39, "r²SCAN+rVV10": -1.43, "optB88-vdW": -1.45, "RPBE": -0.88, "range": "0.57 eV, 44% of their mean size (0.06 eV without RPBE)", "signs": "agree"}, "in_rev-vdW-DF2": {"copies_by_their_bonds": {"N to 1 Si and 2 Ta": 1}, "bonds_to_the_slab_Å": {"N–Si": "1.75", "N–Ta": "2.00 to 2.11"}, "mean_bader_charge_e": -1.7, "work_function_eV": 4.92, "largest_move_of_a_slab_atom_Å": 0.77, "the_last_copy's_wavenumbers_cm-1": "363 437 681", "structure_Å": "N 1.49 0.18 -0.21"}}, {"copies": 3, "per_nm²": 2.0, "each_further_copy_eV": {"rev-vdW-DF2": -1.32, "r²SCAN+rVV10": -1.35, "optB88-vdW": -1.39, "RPBE": -0.78, "range": "0.61 eV, 50% of their mean size (0.07 eV without RPBE)", "signs": "agree"}, "mean_of_all_copies_eV": {"rev-vdW-DF2": -1.34, "r²SCAN+rVV10": -1.38, "optB88-vdW": -1.41, "RPBE": -0.81}, "in_rev-vdW-DF2": {"copies_by_their_bonds": {"N to 1 Si and 2 Ta": 3}, "bonds_to_the_slab_Å": {"N–Si": "1.73", "N–Ta": "2.01 to 2.12"}, "to_the_nearest_other_copy_Å": "4.80", "mean_bader_charge_e": -1.71, "work_function_eV": 4.9, "largest_move_of_a_slab_atom_Å": 0.78, "the_last_copy's_wavenumbers_cm-1": "362 429 714", "structure_Å": "N -3.16 10.89 -0.23; N 4.71 3.77 -0.23; N 7.93 7.33 -0.23"}}, {"copies": 6, "per_nm²": 3.9, "mean_of_all_copies_eV": {"rev-vdW-DF2": -1.18, "r²SCAN+rVV10": -1.21, "optB88-vdW": -1.25, "RPBE": -0.66}, "in_rev-vdW-DF2": {"copies_by_their_bonds": {"N to 1 Si and 2 Ta": 5, "N to 3 Si and 1 Ta": 1}, "bonds_to_the_slab_Å": {"N–Si": "1.71 to 1.91", "N–Ta": "1.97 to 2.31"}, "to_the_nearest_other_copy_Å": "2.68 to 4.17", "mean_bader_charge_e": -1.79, "work_function_eV": 4.77, "largest_move_of_a_slab_atom_Å": 0.98, "the_last_copy_is_bonded": "N to 1 Si and 2 Ta", "the_last_copy's_wavenumbers_cm-1": "410 436 660", "structure_Å": "N 5.37 7.93 0.13; N 1.45 0.25 -0.22; N 4.68 3.83 -0.19; N 7.98 7.43 -0.21; N 10.78 6.20 0.37; N -0.19 9.81 0.31"}}, {"copies": 9, "per_nm²": 5.9, "mean_of_all_copies_eV": {"rev-vdW-DF2": -1.06, "r²SCAN+rVV10": -1.08, "optB88-vdW": -1.13, "RPBE": -0.53}, "in_rev-vdW-DF2": {"copies_by_their_bonds": {"N to 1 Si and 2 Ta": 6, "N to 3 Si and 1 Ta": 3}, "bonds_to_the_slab_Å": {"N–Si": "1.70 to 1.92", "N–Ta": "1.97 to 2.31"}, "to_the_nearest_other_copy_Å": "2.67 to 3.14", "copies_under_a_slab_atom": 3, "mean_bader_charge_e": -1.89, "work_function_eV": 4.6, "largest_move_of_a_slab_atom_Å": 1.16, "the_last_copy_is_bonded": "N to 1 Si and 2 Ta", "the_last_copy's_wavenumbers_cm-1": "397 416 671", "structure_Å": "N -0.31 9.80 0.35; N 10.77 6.25 0.35; N 2.14 4.48 0.17; N 5.36 8.04 0.17; N 13.22 0.92 0.17; N 1.54 0.50 -0.11; N 7.98 7.61 -0.11; N 4.76 4.05 -0.11; N 7.55 2.69 0.35"}}, {"copies": 12, "per_nm²": 7.9, "mean_of_all_copies_eV": {"rev-vdW-DF2": -1.03, "r²SCAN+rVV10": -1.08, "optB88-vdW": -1.1, "RPBE": -0.52}, "in_rev-vdW-DF2": {"copies_by_their_bonds": {"N to 1 Si and 2 Ta": 6, "N to 2 Si and 1 Ta": 5, "N to 2 Si": 1}, "bonds_to_the_slab_Å": {"N–Si": "1.66 to 1.81", "N–Ta": "1.93 to 2.26"}, "to_the_nearest_other_copy_Å": "2.55 to 3.15", "copies_under_a_slab_atom": 1, "mean_bader_charge_e": -1.87, "work_function_eV": 4.95, "largest_move_of_a_slab_atom_Å": 1.3, "the_last_copy_is_bonded": "N to 2 Si", "the_last_copy's_wavenumbers_cm-1": "234 590 907", "structure_Å": "N 11.04 6.40 0.20; N 7.92 2.86 0.16; N 9.17 0.71 0.89; N 3.59 6.38 0.16; N 0.38 2.80 0.11; N 6.82 9.78 0.14; N 12.53 4.54 1.08; N 8.02 7.19 -0.30; N -0.10 9.83 0.22; N 1.58 0.16 -0.22; N 4.83 3.68 -0.34; N 12.26 1.67 1.20"}}, {"copies": 15, "per_nm²": 9.8, "mean_of_all_copies_eV": {"rev-vdW-DF2": -0.96, "r²SCAN+rVV10": -1.04, "optB88-vdW": -1.02, "RPBE": -0.48}, "in_rev-vdW-DF2": {"copies_by_their_bonds": {"N to 2 Si and 1 Ta": 5, "N to 1 Si and 2 Ta": 4, "N to 1 Si and 1 Ta": 2, "N to 2 Si and 2 Ta": 2, "N to 3 Si and 1 Ta": 2}, "bonds_to_the_slab_Å": {"N–Si": "1.65 to 1.93", "N–Ta": "1.90 to 2.50"}, "to_the_nearest_other_copy_Å": "2.49 to 3.11", "copies_under_a_slab_atom": 3, "mean_bader_charge_e": -1.92, "work_function_eV": 4.86, "largest_move_of_a_slab_atom_Å": 1.18, "the_last_copy_is_bonded": "N to 1 Si and 2 Ta", "the_last_copy's_wavenumbers_cm-1": "356 450 801", "structure_Å": "N 11.06 6.10 0.47; N 10.44 8.45 1.06; N 1.52 0.06 -0.37; N 4.07 1.51 0.67; N 2.33 4.96 0.25; N 12.16 3.34 1.06; N 8.89 8.90 -0.84; N 0.64 2.70 0.17; N 8.04 5.90 0.87; N 13.31 0.61 0.33; N 8.89 0.06 1.04; N 5.48 8.03 0.27; N 5.67 5.48 -0.72; N 7.49 2.89 0.31; N -0.08 9.73 0.31"}}, {"copies": 17, "per_nm²": 11.1, "mean_of_all_copies_eV": {"rev-vdW-DF2": -0.88, "r²SCAN+rVV10": -0.97, "optB88-vdW": -0.94, "RPBE": -0.39}, "in_rev-vdW-DF2": {"copies_by_their_bonds": {"N to 2 Si and 1 Ta": 6, "N to 1 Si and 2 Ta": 5, "N to 1 Si and 1 Ta": 3, "N to 3 Si and 1 Ta": 2, "N to 2 Si and 2 Ta": 1}, "bonds_to_the_slab_Å": {"N–Si": "1.64 to 1.83", "N–Ta": "1.90 to 2.66"}, "to_the_nearest_other_copy_Å": "2.49 to 3.01", "copies_under_a_slab_atom": 4, "mean_bader_charge_e": -1.91, "work_function_eV": 4.92, "largest_move_of_a_slab_atom_Å": 1.13, "the_last_copy_is_bonded": "N to 1 Si and 1 Ta", "the_last_copy's_wavenumbers_cm-1": "242 548 872", "structure_Å": "N -0.14 9.78 0.22; N 10.95 6.11 0.28; N 10.32 8.43 0.94; N 1.43 0.13 -0.35; N 12.04 3.34 1.10; N 2.33 4.36 0.24; N 3.83 1.47 0.74; N 3.88 6.41 0.13; N 8.91 9.11 -0.99; N 0.42 2.69 0.19; N 13.20 0.57 0.44; N 8.79 0.17 1.10; N 7.39 5.13 0.70; N 5.71 8.43 0.27; N 4.87 3.90 -0.22; N 7.72 2.69 0.25; N 1.06 7.02 1.02"}}, {"copies": 21, "per_nm²": 13.8, "mean_of_all_copies_eV": {"rev-vdW-DF2": -0.73, "r²SCAN+rVV10": -0.85, "optB88-vdW": -0.82, "RPBE": -0.25}, "in_rev-vdW-DF2": {"copies_by_their_bonds": {"N to 1 Si and 1 Ta": 4, "N to 2 Si and 1 Ta": 4, "N to 1 Si and 2 Ta": 4, "N to 3 Si": 3, "N to 2 Si": 3, "N to 2 Si and 2 Ta": 2, "N to 3 Si and 1 Ta": 1}, "bonds_to_the_slab_Å": {"N–Si": "1.62 to 1.89", "N–Ta": "1.85 to 2.58"}, "to_the_nearest_other_copy_Å": "2.50 to 2.91", "copies_under_a_slab_atom": 9, "mean_bader_charge_e": -1.98, "work_function_eV": 5.42, "largest_move_of_a_slab_atom_Å": 1.59, "the_last_copy_is_bonded": "N to 1 Si and 1 Ta", "the_last_copy's_wavenumbers_cm-1": "246 690 821", "structure_Å": "N 5.23 7.45 1.18; N 0.90 7.57 1.09; N 2.58 2.83 1.72; N 7.39 5.41 1.76; N 6.41 9.58 0.07; N 7.66 7.21 -0.39; N 0.00 2.53 0.15; N 4.32 0.89 0.59; N 8.71 -0.10 0.90; N 7.89 2.97 0.27; N -1.64 8.95 -0.42; N 12.19 3.99 1.17; N 9.71 5.24 -0.22; N 9.99 8.54 0.76; N 1.43 0.34 -0.13; N 11.36 1.70 -0.14; N 8.57 10.93 1.43; N 3.87 8.31 -0.73; N 4.76 3.69 -0.10; N 1.39 4.88 0.13; N -2.09 6.77 1.41"}}, {"copies": 24, "per_nm²": 15.7, "mean_of_all_copies_eV": {"rev-vdW-DF2": -0.81, "r²SCAN+rVV10": -0.93, "optB88-vdW": -0.9, "RPBE": -0.33}, "in_rev-vdW-DF2": {"copies_by_their_bonds": {"N to 2 Si and 1 Ta": 6, "N to 1 Si and 2 Ta": 5, "N to 3 Si": 4, "N to 2 Si and 2 Ta": 4, "N to 1 Si and 1 Ta": 2, "N to 2 Si": 2, "N to 3 Si and 2 Ta": 1}, "bonds_to_the_slab_Å": {"N–Si": "1.65 to 2.00", "N–Ta": "1.86 to 2.61"}, "to_the_nearest_other_copy_Å": "2.43 to 2.84", "copies_under_a_slab_atom": 10, "mean_bader_charge_e": -1.97, "work_function_eV": 5.79, "largest_move_of_a_slab_atom_Å": 1.71, "the_last_copy_is_bonded": "N to 1 Si and 2 Ta", "the_last_copy's_wavenumbers_cm-1": "308 479 903", "structure_Å": "N 7.51 7.60 0.01; N 12.84 0.25 1.02; N -1.37 7.87 2.05; N 8.28 5.19 -0.78; N 0.08 2.39 0.16; N -0.38 5.82 -0.12; N 11.59 1.85 -0.38; N 4.36 0.92 0.70; N 7.26 5.30 1.70; N 2.69 2.99 1.79; N 0.70 9.36 -0.23; N 4.99 7.41 1.13; N 12.56 3.50 1.71; N 2.58 2.18 -0.78; N 4.94 10.71 0.45; N 1.76 6.73 1.14; N 3.30 8.48 -0.35; N 9.93 3.72 0.59; N 7.50 2.83 0.31; N 4.73 3.77 -0.24; N -1.82 8.45 -0.39; N 9.94 8.49 0.99; N 1.33 0.05 -0.14; N 10.94 6.32 0.55"}}, {"copies": 25, "per_nm²": 16.4, "mean_of_all_copies_eV": {"rev-vdW-DF2": -0.75, "r²SCAN+rVV10": -0.88, "optB88-vdW": -0.83, "RPBE": -0.25}, "in_rev-vdW-DF2": {"copies_by_their_bonds": {"N to 2 Si and 1 Ta": 7, "N to 1 Si and 2 Ta": 5, "N to 2 Si and 2 Ta": 4, "N to 1 Si and 1 Ta": 3, "N to 3 Si": 2, "N to 3 Si and 1 Ta": 2, "N to 2 Si": 1, "N to 2 Si and 3 Ta": 1}, "bonds_to_the_slab_Å": {"N–Si": "1.63 to 1.93", "N–Ta": "1.86 to 2.63"}, "to_the_nearest_other_copy_Å": "2.39 to 2.86", "copies_under_a_slab_atom": 12, "mean_bader_charge_e": -1.96, "work_function_eV": 5.44, "largest_move_of_a_slab_atom_Å": 1.53, "the_last_copy_is_bonded": "N to 2 Si and 1 Ta", "the_last_copy's_wavenumbers_cm-1": "301 498 1065", "structure_Å": "N 1.65 0.48 -0.12; N 7.64 7.49 0.08; N 13.13 0.46 1.08; N -1.27 8.07 2.03; N 9.07 5.23 -0.53; N -0.13 2.65 -0.09; N -0.29 6.16 -0.18; N 4.31 0.92 0.82; N 11.71 1.47 -0.75; N 6.79 5.00 0.83; N 2.22 2.80 1.62; N 0.86 9.52 -0.27; N 4.89 7.37 1.13; N 11.95 3.59 1.14; N 1.88 3.35 -1.47; N 3.83 10.51 1.02; N 1.90 6.98 1.12; N 3.56 8.38 -0.71; N 9.49 2.81 0.02; N 7.06 2.66 0.44; N 4.28 3.58 -0.20; N 11.05 6.46 0.46; N -1.72 8.62 -0.47; N 10.16 8.75 0.93; N 6.15 9.54 0.09"}}], "denser_layers": "With 26 copies PET-MAD's relaxations left no such layer: two copies came within bonding distance (23 starts); one of the slab's atoms left its site (9 starts). DFT didn't try that count. So the last row is where the search ended, and a real layer may saturate before or after it.", "unevenness": "In rev-vdW-DF2 these counts lie above patches of a thinner and a denser layer: 17 (0.59 eV a cell), 21 (2.43 eV a cell). Either the copies gather into islands, or the denser layer rebuilds the face, or the cell or the search missed a lower arrangement.", "lower_structures": ["In rev-vdW-DF2, with 17 in the cell, a start in which one of the slab's atoms left its site ended 0.80 eV a cell lower, so that layer is at best metastable.", "In rev-vdW-DF2, with 21 in the cell, a start in which one of the slab's atoms left its site ended 2.02 eV a cell lower, so that layer is at best metastable."], "whether_the_methods_agree_on_further_copies": {"margin_eV": 0.05, "on_each_member's_sign": {"agree": 2, "disagree": 0}, "on_each_pair's_order": {"agree": 1, "disagree": 0}}, "doubts": ["Some of these results are doubtful; see the notes after them."], "notes_on_the_results": {"doubts": ["With 6, 9, 12, 15, 17, 21, 24, 25 in the cell, atoms of the slab move by up to 1.7 Å, which the listed structures don't show. So those energies include a lifting of atoms or a rebuilding of the face, which wasn't searched for itself. They can lie several eV a cell above the lowest, so no further copy's energy is listed between such a row and the next."]}, "run_times": ["a search for a fragment's layers with the learned potential PET-MAD (117 atoms): 6,160 s on 16 vCPUs (AMD EPYC).", "anneals by molecular dynamics, and relaxations with a learned potential, and not DFT, 10 runs (88 to 112 atoms): 74 to 157 s each on one shared H100.", "relaxations with a learned potential, and not DFT, 10 runs (88 to 112 atoms): 1 to 4 s each on one shared H100.", "rev-vdW-DF2 relaxation of a slab in our DFT code, 41 runs (87 to 112 atoms): 36 to 505 s each on 16 vCPUs (AMD EPYC).", "rev-vdW-DF2 single point on a slab in our DFT code, with a search for lower electronic states, 12 runs (87 to 112 atoms): 24 to 495 s each on 16 vCPUs (AMD EPYC).", "r²SCAN+rVV10 single point on a slab in our DFT code, with a search for lower electronic states, 11 runs (87 to 112 atoms): 109 to 300 s each on 16 vCPUs (AMD EPYC).", "optB88-vdW single point on a slab in our DFT code, with a search for lower electronic states, 11 runs (87 to 112 atoms): 45 to 132 s each on 16 vCPUs (AMD EPYC).", "RPBE single point on a slab in our DFT code, with a search for lower electronic states, 11 runs (87 to 112 atoms): 39 to 100 s each on 16 vCPUs (AMD EPYC).", "rev-vdW-DF2 force constants of an adsorbate by finite differences in our DFT code, 10 runs (88 to 112 atoms): 138 to 211 s each on 16 vCPUs (AMD EPYC)."]}